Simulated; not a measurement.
{"formula": "Zr2Ni", "space_group": "I4/mcm", "property": "the elastic constants, and the bulk, shear and Young's moduli", "method": {"name": "small strains, starting from the crystal as relaxed in rev-vdW-DF2", "program": "VASP 6.6.1", "run_in": "rev-vdW-DF2", "as_run": ["VASP strained the relaxed crystal, in rev-vdW-DF2."], "in_general": "The cell is strained slightly along each independent direction, its atoms are relaxed, and the elastic constants are read from the stresses, in the ground state's own method and magnetic order. The moduli are Hill's means for a dense polycrystal at 0 K. They say how a perfect crystal gives at first, and nothing of when it yields or breaks. Our DFT code, VASP or ABINIT gives the forces and stresses, and our own scripts fit the constants to them. Outside our DFT code they also relax the atoms, and they correct VASP's stress for its cutoff."}, "notes": ["VASP strained the relaxed crystal, in rev-vdW-DF2."], "values": {"bulk_modulus_in_GPa": 126, "shear_modulus_in_GPa": 22, "Young's_modulus_in_GPa": 61}, "structure": {"cell": {"a": 6.461, "c": 5.183}, "sites": [["Zr", "8h", 0.1624, 0.6624, 0], ["Ni", "4a", 0, 0, 0.25]], "relaxed_in": "rev-vdW-DF2", "starting_structure": "a measured one from the Crystallography Open Database"}, "notes_on_the_results": {"notes": ["Elastic constants in GPa (atoms relaxed under strains of about 2%, x along a and y in the plane of a and b): C₁₁ = 170, C₁₂ = 129, C₁₃ = 93.4, C₃₃ = 167, C₄₄ = 25.7, C₆₆ = 8.3.", "A polycrystal, by Hill's mean: bulk modulus 126 GPa, shear modulus 21.7 GPa, Young's modulus 61.5 GPa, Poisson's ratio 0.42."]}, "run_times": {"this_calculation": ["The learned potential PET-OMat, finite-difference Hessian to precondition DFT's relaxation, 4 runs (6 atoms): 9 to 11 s each on 4 vCPUs (AMD EPYC), summing to 40 s.", "VASP, rev-vdW-DF2 relaxation in a fixed cell for the elastic constants, 4 runs (6 atoms, 13×13×13 k-mesh): from 12 min to 19 min (both of those: 3 steps) on 16 vCPUs, summing to 58 min.", "Together these used 15 vCPU-hours."]}}